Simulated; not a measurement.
{"formula": "InAlF6", "space_group": "R-3", "property": "refractive index and optical absorption", "method": {"name": "r²SCAN by independent particles, moved to HSE06's gap, without excitons, local fields, phonons or spin–orbit coupling", "program": "dft", "known_error": "In our tests on 54 crystals with direct gaps over 1.2 eV, it missed the refractive index measured below the gap by 3% on average, while Abbe numbers were about a quarter too high, and absorption near the edge was often only half the measured."}, "notes": ["The onsets rest on HSE06's gap, which is too narrow in such halides, and leave out excitons, which lower a real edge and so take back part of that error. In our tests on five, that gap lay from 1.5 eV under the measured edge of absorption to 0.3 above it.", "The remaining notes are on the crystal's structure and ground state.", "The gap of a halide in r²SCAN is typically 25 to 35% too narrow, by our tests."], "values": {"refractive_index_at_long_wavelengths": 1.43, "electronic_permittivity": 2.03, "refractive_index_at_589_nm": 1.43, "birefringence_at_long_wavelengths": 0.0, "birefringence_at_589_nm": 0.0, "abbe_number": 100, "onset_of_direct_absorption_at_1_per_μm_eV": 8.09, "onset_above_band_gap_eV": 0.35, "onset_of_direct_absorption_at_10_per_μm_eV": 8.44, "direct_absorption_at_589_nm_per_μm": 0, "efficiency_of_an_ideal_solar_cell_0.5_μm_thick_by_direct_absorption_percent": 0.0}, "structure": {"cell": {"a": 5.067, "c": 13.488}, "sites": [["In", "3a", 0, 0, 0], ["Al", "3b", 0, 0, 0.5], ["F", "18f", 0.027, 0.3944, 0.2441]], "relaxed_in": "r²SCAN", "starting_structure": "a calculated one from the Alexandria database"}, "ground_state": {"method": "r²SCAN", "program": "dft", "energy_above_hull_meV_per_atom": 0, "magnetic_order": "none"}, "notes_on_the_results": {"notes": ["Every transition is moved up by 1.48 eV, which makes the least direct gap 7.79 eV, as in HSE06. The band gap in HSE06 is 7.74 eV, and without phonons nothing is absorbed between the two.", "The transition across r²SCAN's least direct gap, at Γ, is forbidden or nearly so: its Kane energy 2|p|²/m is under 0.01 eV. The first transition at that point whose mean Kane energy is 1 eV or more lies 0.32 eV higher.", "Direct absorption that is under 1 per μm, but can still matter in a thick piece, begins at the least direct gap of 7.79 eV.", "The polarisations' onsets lie close together: their spread, from where one reaches 1 per μm to where all do, is 0.01 eV.", "Up to 15 eV, the mean ε₂, smoothed, has peaks of 1.3 at 9.6 eV and 1.4 at 13.3 eV."]}, "run_times": {"this_property": ["HSE06 single point with band energies (8 atoms, 4×4×4 k-mesh, bands at 1 k-point): 9 s on 16 vCPUs (AMD EPYC).", "r²SCAN single point with independent-particle optics, 2 runs (8 atoms, 196 k-points): 7 s (1 k-point for the optics, 17 empty bands) and 60 s (25 empty bands) on 4 vCPUs (AMD EPYC).", "Together these used 6.9 vCPU-minutes."]}}